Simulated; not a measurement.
{"formula": "Mg2InSn3", "space_group": "Cmmm", "property": "Bader charges", "method": {"name": "r²SCAN, with Bader's analysis of the density", "program": "our DFT code", "known_error": "In our tests on over 100 crystals, our DFT code's and VASP's mean charges of an element differed by 0.01 e in the median, and by about 0.3 e at most, in perchlorates, where our DFT code's match a calculation with all the electrons."}, "notes": ["Sites are numbered by element in the order of the structure's list, and are given only where an element's atoms differ by 0.05 e or more.", "A Bader charge is not an oxidation state: in a salt it's usually smaller, and in an alloy it also counts how the atoms share the space.", "Our own script averages the atoms' charges, and gives any maximum of the density on a bond between two like atoms of a non-metal or metalloid to those atoms.", "Electrons between the atoms, as in an electride, count as an atom's unless the density has a maximum there.", "The values leave out spin–orbit coupling.", "The remaining notes are on the crystal's structure and ground state.", "r²SCAN puts grey tin, the reference for Sn, about 0.1 eV per atom too far below white tin, the metal (against the real difference in Mehl et al., arXiv:2010.07168). So a metal's formation energy can be about 0.1 eV too high for each Sn atom, as our fit to measured intermetallics also finds, with a wide scatter. That changes its energy above the hull only where elemental Sn is a competing phase."], "structure": {"cell": {"a": 4.445, "b": 15.258, "c": 4.359}, "sites": [["Mg", "4i", 0, 0.3342, 0], ["In", "2a", 0, 0, 0], ["Sn", "2c", 0.5, 0, 0.5], ["Sn", "4j", 0, 0.1744, 0.5]], "relaxed_in": "r²SCAN", "starting_structure": "a calculated one from the Alexandria database"}, "values": {"mean_charges_e": {"Mg": 1.47, "In": -0.11, "Sn": -0.94}, "charges_of_unlike_sites_e": {"Sn1": -0.5, "Sn2": -1.16}, "mean_basin_volumes_Å3": {"Mg": 8.1, "In": 26.6, "Sn": 35.0}}, "ground_state": {"method": "r²SCAN", "program": "our DFT code", "energy_above_hull_meV_per_atom": 129, "magnetic_order": "none"}, "run_times": {"this_property": ["Our DFT code, r²SCAN single point with Bader charges (6 atoms, 576 k-points): 32 s on 4 vCPUs (Intel Xeon)."]}}